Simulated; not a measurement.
{"formula": "LiInSe2", "space_group": "Pna2_1", "property": "band gap", "method": {"name": "HSE06, without phonons or spin–orbit coupling, but for the values that name the coupling", "program": "dft", "known_error": "In our tests on 150 semiconductors to which it gave 1 to 4 eV, HSE06 missed the measured gap by 0.3 eV on average, and was up to about 1 eV too narrow in ionic ones."}, "notes": ["The change that spin–orbit coupling makes to the gap is from HSE06 made self-consistent with it.", "In our tests on 16 gaps under 4 eV, HSE06 with the coupling was 0.2 eV narrower than measured on average, and it can be 1 eV narrower in an ionic crystal."], "values": {"band_gap_eV": 2.66, "gap_type": "direct", "valence_top_at": "Γ", "conduction_bottom_at": "Γ", "least_direct_gap_eV": 2.66, "band_gap_with_spin_orbit_eV": 2.52, "least_direct_gap_with_spin_orbit_eV": 2.52}, "measured": ["The measured band gap is about 2.83 eV, at room temperature, by optical transmission, on a single crystal, taken here to be of the form with space group Pna2_1 (Zheng et al., Scientific Reports, 2024).", "A measured gap includes the effects of vibrations and of spin–orbit coupling, which usually narrow it, and an optical one is lower again by the exciton's binding. Where the gap is indirect, a value that isn't said to be direct or indirect may be the lowest direct gap.", "Measured: band gap 2.8 eV (295 K, optical absorption).", "Measured: band gap 2.85 eV.", "Measured: band gap 2.86 eV (orthorhombic, direct).", "Measured: band gap 2.86 eV."], "structure": {"cell": {"a": 7.22, "b": 8.419, "c": 6.824}, "sites": [["Li", "4a", 0.0872, 0.1233, 0], ["In", "4a", 0.0802, 0.6257, 0.0019], ["Se", "4a", 0.0811, 0.6307, 0.3823], ["Se", "4a", 0.0824, 0.121, 0.3722]], "relaxed_in": "r²SCAN+rVV10", "starting_structure": "a calculated one from the Materials Project"}, "ground_state": {"method": "r²SCAN+rVV10", "program": "dft", "energy_above_hull_meV_per_atom": 0, "band_gap_eV": 2.17, "magnetic_order": "none"}, "run_times": {"this_property": ["HSE06 single point with band energies, 2 runs (16 atoms): 14 s (8 k-points, bands at 1 k-point) and 30 s (36 k-points, bands at 2 k-points) on 16 vCPUs (AMD EPYC).", "r²SCAN+SOC single point with band energies (16 atoms, 3×3×3 k-mesh, with a search for the band edges over many further k-points): 30 s on 16 vCPUs (AMD EPYC).", "HSE06+SOC single point (16 atoms, 8 k-points): 73 s on 16 vCPUs (AMD EPYC).", "r²SCAN single point, 2 runs (16 atoms): 13 s (24 k-points) and 29 s (96 k-points) on 4 vCPUs (Intel Xeon 6975P-C).", "r²SCAN single point with band energies, 2 runs (16 atoms, 24 k-points): 15 s (bands at 4 k-points) and 52 s (bands at 54 k-points) on 4 vCPUs (Intel Xeon 6975P-C).", "Together these used 46 vCPU-minutes."]}}